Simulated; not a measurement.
{"formula": "Mg8Ni2Pd", "space_group": "C2/m", "property": "Bader charges", "method": {"name": "r²SCAN, with Bader's analysis of the density", "program": "our DFT code", "known_error": "In our tests on over 100 crystals, our DFT code's and VASP's mean charges of an element differed by 0.01 e in the median, and by about 0.3 e at most, in perchlorates, where our DFT code's match a calculation with all the electrons."}, "notes": ["Sites are numbered by element in the order of the structure's list, and are given only where an element's atoms differ by 0.05 e or more.", "A Bader charge is not an oxidation state: in a salt it's usually smaller, and in an alloy it also counts how the atoms share the space.", "Our own script averages the atoms' charges, and gives any maximum of the density on a bond between two like atoms of a non-metal or metalloid to those atoms.", "Electrons between the atoms, as in an electride, count as an atom's unless the density has a maximum there."], "structure": {"cell": {"a": 14.099, "b": 4.431, "c": 6.732, "beta": 113.94}, "sites": [["Mg", "4i", 0.1165, 0, 0.4536], ["Mg", "4i", 0.1759, 0, 0.9292], ["Mg", "4i", 0.3401, 0, 0.7737], ["Mg", "4i", 0.4612, 0, 0.2616], ["Ni", "4i", 0.2924, 0, 0.3472], ["Pd", "2a", 0, 0, 0]], "relaxed_in": "r²SCAN", "starting_structure": "a calculated one from the Alexandria database"}, "values": {"mean_charges_e": {"Mg": 1.41, "Ni": -3.78, "Pd": -3.74}, "charges_of_unlike_sites_e": {"Mg1": 1.44, "Mg2": 1.41, "Mg3": 1.46, "Mg4": 1.35}, "mean_basin_volumes_Å3": {"Mg": 7.4, "Ni": 42.9, "Pd": 47.4}}, "ground_state": {"method": "r²SCAN", "program": "our DFT code", "energy_above_hull_meV_per_atom": 66, "magnetic_order": "none"}, "run_times": {"this_property": ["Our DFT code, r²SCAN single point with Bader charges (11 atoms, 512 k-points): 25 s on 16 vCPUs (Intel Xeon)."]}}